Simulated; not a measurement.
{"formula": "MgCdGe2P4", "space_group": "I-4", "property": "electric field gradients and quadrupole couplings", "method": {"name": "r²SCAN", "program": "dft", "known_error": "In our tests on 74 crystals, 83 quadrupole couplings of various elements lay typically 10% from the measured ones, and within 25% four times in five, though small ones can be far off."}, "notes": ["The gradients are for atoms at rest. Vzz is the tensor's principal value of largest size. A coupling is the size of eQVzz/h, for the isotope's tabulated quadrupole moment Q (Stone, IAEA, INDC(NDS)-0833, 2021). A site's number counts its element's sites in the structure's order.", "The remaining notes are on the crystal's structure and ground state.", "The gap in r²SCAN is typically 20 to 30% too narrow, by our tests."], "structure": {"cell": {"a": 5.759, "c": 10.725}, "sites": [["Mg", "2a", 0, 0, 0], ["Cd", "2c", 0, 0.5, 0.25], ["Ge", "2b", 0, 0, 0.5], ["Ge", "2d", 0, 0.5, 0.75], ["P", "8g", 0.218, 0.253, 0.6233]], "relaxed_in": "r²SCAN", "starting_structure": "a calculated one from the Open Quantum Materials Database"}, "values": {"sites": {"Mg": {"Vzz_1e21_V_per_m2": 1.06, "asymmetry": 0.0, "Vzz_axis": "along c", "isotope": "25Mg", "quadrupole_coupling_size_MHz": 5.12, "highest_NQR_line_MHz": 1.54}, "Cd": {"Vzz_1e21_V_per_m2": 4.96, "asymmetry": 0.0}, "Ge1": {"Vzz_1e21_V_per_m2": 0.41, "asymmetry": 0.0, "isotope": "73Ge", "quadrupole_coupling_size_MHz": 1.94, "highest_NQR_line_MHz": 0.323}, "Ge2": {"Vzz_1e21_V_per_m2": 0.12, "asymmetry": 0.0, "isotope": "73Ge", "quadrupole_coupling_size_MHz": 0.568, "highest_NQR_line_MHz": 0.095}, "P": {"Vzz_1e21_V_per_m2": -8.36, "asymmetry": 0.77}}}, "ground_state": {"method": "r²SCAN", "program": "dft", "energy_above_hull_meV_per_atom": 0, "magnetic_order": "none"}, "run_times": {"this_property": ["r²SCAN single point with electric field gradients (8 atoms, 245 k-points): 6 s on 4 vCPUs (AMD EPYC)."]}}